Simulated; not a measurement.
{"formula": "Mg8Rh2Ga", "space_group": "C2/m", "property": "orbital make-up of the electronic states", "method": {"name": "r²SCAN, with Löwdin's projections of the states", "program": "our DFT code", "known_error": "In our tests on 61 crystals, our DFT code and VASP agreed within 0.05 eV on a centre and 1 point on a share nine times in ten, but another choice of orbitals often changes a share by 10 to 60% of itself, and typically moves a centre by 0.1 eV, or by 0.3 for an early metal's d and 0.7 for a metal's p."}, "notes": ["Our DFT code projects the states on free atoms' orbitals, made orthogonal by Löwdin's method, and our own script averages over energy, so counts and shares are approximate.", "A shell's centre is the mean energy of the middle 80% of its filled states, over all its element's atoms, and its marks are the means around their 10% and 90% points. Its count includes its share of the bonds, so a formally empty shell has one too.", "Energies are from the Fermi level, and states are counted down to −12 eV, or −17 for Ga 4s and Ga 4p. A shell may have gaps between its marks, so its centre is a mean and needn't be a level. Weight in a distant band can pull a mark far out, and the centre too.", "Densities of states are of both spins, and are converged to about 5%, except beside narrow peaks and in dips. Those at the Fermi level are averaged over about 0.1 eV, so beside a steep edge they take in its tail."], "caution": "Some of these results are doubtful; see the notes after them.", "structure": {"cell": {"a": 14.424, "b": 4.466, "c": 6.802, "beta": 113.11}, "sites": [["Mg", "4i", 0.1204, 0, 0.4562], ["Mg", "4i", 0.1776, 0, 0.9223], ["Mg", "4i", 0.3348, 0, 0.7677], ["Mg", "4i", 0.4638, 0, 0.2681], ["Rh", "4i", 0.2941, 0, 0.3451], ["Ga", "2a", 0, 0, 0]], "relaxed_in": "r²SCAN", "starting_structure": "a calculated one from the Alexandria database"}, "values": {"filled_shells": {"Rh 4d": {"electrons_per_atom": 9.0, "centre_eV": -2.22, "lower_mark_eV": -3.3, "upper_mark_eV": -1.3}, "Ga 4s": {"electrons_per_atom": 1.7, "centre_eV": -6.2, "lower_mark_eV": -8.1, "upper_mark_eV": -2.4}, "Ga 4p": {"electrons_per_atom": 3.7, "centre_eV": -2.43, "lower_mark_eV": -5.0, "upper_mark_eV": -0.6}}, "states_at_the_fermi_level_per_eV_per_atom": 0.29, "mean_states_per_eV_per_atom_in_ranges_from_the_fermi_level": {"−1.5 to 0 eV": 0.43, "−0.3 to 0 eV": 0.26, "0 to 0.3 eV": 0.32, "0 to 1.5 eV": 0.32}, "shares_at_the_fermi_level_percent": {"Rh 4d": 23, "Ga 4p": 14, "Ga 4s": 1, "the rest": 62}, "states_at_the_fermi_level_per_eV_per_atom_of_its_element": {"Rh 4d": 0.37, "Ga 4s": 0.048, "Ga 4p": 0.46}}, "ground_state": {"method": "r²SCAN", "program": "our DFT code", "energy_above_hull_meV_per_atom": 49, "magnetic_order": "none"}, "notes_on_the_results": {"notes": ["Within 1.5 eV of the Fermi level the density of states, per eV and atom and averaged over about 0.1 eV, is highest (0.76) at the lower end of that range. Within 1.5 eV of the Fermi level it is lowest (0.25) at −0.20 eV.", "The rest of the states lies in shells that aren't named, such as most elements' outer s, or in no orbital, as between the atoms. At the Fermi level it is so large that the named shells are a poor description. Most metals' empty p shells aren't projected on, so their neighbours' counts and shares take in part of that weight."]}, "run_times": {"this_property": ["Our DFT code, r²SCAN single point with density of states (11 atoms, 486 k-points, 2,816-point k-mesh for the density of states): 59 s on 16 vCPUs (AMD EPYC)."]}}